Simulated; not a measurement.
{"formula": "AgInSiS4", "space_group": "I-4", "property": "band gap", "method": {"name": "HSE06, without phonons or spin–orbit coupling, but for the values that name the coupling", "program": "dft", "known_error": "In our tests on 80 compounds of Cu or Ag, HSE06 missed the measured gap by 0.35 eV on average, and was usually too narrow."}, "notes": ["Coordinates of k are in the reciprocal axes of the conventional cell."], "values": {"band_gap_eV": 2.91, "gap_type": "indirect", "valence_top_at": "zone-boundary point k = (0.5, 0.5, 0)", "conduction_bottom_at": "Γ", "least_direct_gap_eV": 3.25, "least_direct_gap_at": "Γ", "band_gap_with_spin_orbit_eV": 2.91}, "structure": {"cell": {"a": 5.912, "c": 9.697}, "sites": [["Ag", "2a", 0, 0, 0], ["In", "2b", 0, 0, 0.5], ["Si", "2c", 0, 0.5, 0.25], ["S", "8g", 0.2177, 0.2729, 0.3575]], "relaxed_in": "r²SCAN", "starting_structure": "a calculated one, made by putting other elements into a structure from the Materials Project or the Crystallography Open Database and relaxing it with the learned potential PET-OMat"}, "ground_state": {"method": "r²SCAN", "program": "dft", "energy_above_hull_meV_per_atom": 2, "band_gap_eV": 2.23, "magnetic_order": "none"}, "notes_on_the_results": {"notes": ["Spin–orbit coupling doesn't change the gap in r²SCAN on this structure, and so is taken not to change HSE06's."]}, "run_times": {"this_property": ["HSE06 single point with band energies (7 atoms, 4×4×4 k-mesh, bands at 1 k-point): 20 s on 16 vCPUs (AMD EPYC).", "r²SCAN+SOC single point with band energies (7 atoms, 4×4×4 k-mesh, with a search for the band edges over many further k-points): 15 s on 16 vCPUs (AMD EPYC).", "Together these used 9.3 vCPU-minutes.", "Of these, the runs added for a study of the band edges with spin–orbit coupling (methods run: r²SCAN+SOC) used 4.0 vCPU-minutes.", "A calculation may also rest on runs that weren't added for it."]}}